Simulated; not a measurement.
{"molecule": "WCl2Br3", "what": "How tribromodichlorotungsten ionises, takes up an electron and breaks into ions, in the gas", "formula": "Br3Cl2W", "about": "Each species is calculated as one molecule in vacuum, in its lowest form found. Molecules are chosen to fill series, and some have never been made.", "series": ["The ions of MCl2Br3, in the gas", "The ions of WClₙBr3, in the gas", "The ions of WCl₅₋ₙBrₙ, in the gas", "The ions of WCl2Brₙ, in the gas", "Ions by the loss of Cl from MCl2Br3, in the gas", "Ions by the loss of Cl from WCl₅₋ₙBrₙ, in the gas", "Ions by the loss of Cl from WCl2Brₙ, in the gas", "Ions by the loss of Br from MCl2Br3, in the gas", "Ions by the loss of Br from WClₙBr3, in the gas", "Ions by the loss of Br from WCl₅₋ₙBrₙ, in the gas", "Ions by the loss of Br from WCl2Brₙ, in the gas"], "method": {"program": "PySCF 2.15.1, with density fitting. Our own code converges most of its orbitals, by direct minimisation, moves the atoms, and does some of its sums in a faster order.", "structures": "Relaxed in ωB97X-D3(BJ) and def2-TZVP (def2-SVP on C and H past 12 atoms), with core potentials beyond Kr, and with diffuse s and p functions for an anion. Differences of its forces gave the harmonic vibrations. Hirshfeld's charges and spins rest on spherical, spin-restricted Hartree–Fock atoms in their ground configurations, with fractional fillings.", "search": "A neutral's shapes, conformers and spins were searched with the learned potential OrbMol-v2, and then with DFT. Each ion was relaxed in its likely spins, first in def2-SVP, from the neutral's structure, from forms that the potential proposed and, with up to 8 atoms, from stretched and bent ones. It's the lowest form that any start reached, even if its bonds changed. Other isomers weren't searched for, and may lie lower.", "energies": "Differences of single points on those structures, with all electrons and scalar relativity (X2C), in x2c-TZVPPall with diffuse s, p and d functions (on H, x2c-TZVPall with a diffuse s). Each electronic state is the lowest found in ωB97X-D3(BJ), and the other methods start from it. Open shells are unrestricted, and so is a singlet where that was found to lower it. The main method is ωB97M-V, whose VV10 term is added after convergence, and B2GP-PLYP is a double hybrid. Each species has the spin that is lowest in ωB97M-V, unless all three other functionals put another lower. PBE0, and r²SCAN more so, tend to spread a hole or an extra electron too widely, which makes such ions too stable. An anion counts only if it holds its electron, in ωB97M-V and at its own structure, since the energy of one that doesn't depends on the basis.", "CCSD(T)": "On BHandHLYP's determinant of the same state, in x2c-QZVPPall with diffuse s to f functions (on H, x2c-TZVPPall with diffuse s and p). The empty orbitals are cut to the natural ones with fillings over about 10⁻⁴, and MP2 adds the rest. The valence is correlated, with the outer core of groups 1 to 12 and the filled d shell of groups 13 and 14. It isn't extrapolated to a complete basis.", "shared_terms": "Every method's value includes the same spin–orbit shift, from two-component X2C with Boettger's screening, in a split-valence basis, with 30% exact and 70% non-collinear Slater exchange, whose spin part is scaled where a transition metal's spin would otherwise change. In tests that scaling itself lowered a state by up to 0.14 eV (2% of an ionisation energy), and which states had it isn't recorded. The shift can also miss much of a degenerate level's lowering, which matters most in small radicals of heavy metals. Adiabatic values and thresholds are for 0 K, with the same unscaled zero-point energies. Vertical ones have none. An affinity is positive where the anion lies below the neutral."}, "checks_against_measurements": ["On 24 measured vertical ionisation energies of transition metals' compounds (d⁰ and d¹⁰ halides and oxides, metallocenes and two carbonyls), ωB97M-V is off by a mean of 0.22 eV (2.3%), which passes the limit of 5% that was set beforehand, as do its trends. It had no case like this one, so this counts as unchecked.", "On 23 measured adiabatic ionisation energies of transition metals' compounds (small oxides, carbonyls, Cp compounds and three monofluorides), ωB97M-V is off by a mean of 0.22 eV (2.9%), which passes the limit of 5% that was set beforehand, as do its trends. It had no case like this one, so this counts as unchecked.", "On 36 measured adiabatic electron affinities of transition metals' compounds (mostly oxides and carbonyls, with only two halides), ωB97M-V is off by a mean of 0.20 eV (9.8%), which passes the limit of 12% that was set beforehand, as do its trends. It had no case like this one, so this counts as unchecked.", "On 14 measured vertical detachment energies (two thirds of them of metal halides' closed-shell anions), ωB97M-V is off by a mean of 0.13 eV (2.7%), but that is too few to judge. It gave no value for 1 more. Its mean signed error is -2.0%, and its largest is 0.22 eV. Its differences between related molecules are 17% off, and 5 of the 5 that are clearly not zero have the right sign. The other methods' mean errors are PBE0-D3(BJ) 11.1% on 14, r²SCAN-D4 15.0% on 14, B2GP-PLYP-D3(BJ) 5.4% on 14, CCSD(T) 1.2% on 14.", "On 16 measured thresholds of dissociative ionisation (of halomethanes, three hydrides and three carbonyls), ωB97M-V is off by a mean of 0.25 eV (2.1%), which passes the limit of 3% that was set beforehand, as do its trends. It had no case like this one, so this counts as unchecked.", "Vertical affinities and the other thresholds have no check of their own."], "check_of_the_search": "120 of these molecules, of up to 25 atoms, were drawn at random and calculated again from other starts, with twice the search. Of 63 main-group ones, 59 kept their ionisation energies and adiabatic affinity within 0.05 eV (about 0.5% of an ionisation energy), and in 1 a value changed by over 0.2 eV or only one search found the ion. Of 57 with a transition metal, 54 kept their ionisation energies and adiabatic affinity within 0.05 eV (about 0.5% of an ionisation energy), and in none a value changed by over 0.2 eV or only one search found the ion.", "check_in_a_second_code": "Psi4 1.11 repeated ωB97M-V's single points for 56 small molecules drawn at random, from its own first guess and with no search for the electronic state. Of 99 adiabatic ionisation energies and affinities, 88 agree within 0.02 eV (about 0.2% of an ionisation energy, or 1% of an affinity), and 9 differ by over 0.1 eV. In 8 of those Psi4's total energies are the higher, as they would be if it stopped in a higher state. The median difference is 0.3 meV. ", "doubts": ["Some of these results are doubtful; see the notes after them."], "ionisation": {"vertical_ionisation_energy": {"eV": {"ωB97M-V": 8.77, "PBE0-D3(BJ)": 8.42, "r²SCAN-D4": 8.16, "B2GP-PLYP-D3(BJ)": 8.16, "CCSD(T)": 8.42}, "agreement": "They agree on its sign, and span 0.61 eV (7% of ωB97M-V's).", "of_which_eV": {"spin–orbit": 0.09}}, "adiabatic_ionisation_energy": {"eV": {"ωB97M-V": 8.59, "PBE0-D3(BJ)": 8.28, "r²SCAN-D4": 8.07, "B2GP-PLYP-D3(BJ)": 8.09, "CCSD(T)": 8.35}, "agreement": "They agree on its sign, and span 0.52 eV (6% of ωB97M-V's).", "of_which_eV": {"zero-point": 0.01, "spin–orbit": 0.08}}, "the_ion's_relaxation_from_the_neutral's_structure_in_ωB97M-V_eV": -0.18, "the_orbital_that_is_emptied_in_ωB97M-V": {"percent_on": {"W 5d": 62, "Br 4p": 25, "Cl 3p": 10}, "rms_radius_Å": 1.8, "without_that_electron_it_is_a": "singlet"}}, "attachment": {"vertical_electron_affinity": {"eV": {"ωB97M-V": 3.38, "PBE0-D3(BJ)": 3.12, "r²SCAN-D4": 2.92, "B2GP-PLYP-D3(BJ)": 3.02, "CCSD(T)": 3.21}, "agreement": "They agree on its sign, and span 0.46 eV (14% of ωB97M-V's).", "of_which_eV": {"spin–orbit": -0.05}}, "adiabatic_electron_affinity": {"eV": {"ωB97M-V": 3.71, "PBE0-D3(BJ)": 3.41, "r²SCAN-D4": 3.23, "B2GP-PLYP-D3(BJ)": 3.32, "CCSD(T)": 3.55}, "agreement": "They agree on its sign, and span 0.48 eV (13% of ωB97M-V's).", "of_which_eV": {"zero-point": 0.01, "spin–orbit": -0.08}}, "anion's_vertical_detachment_energy": {"eV": {"ωB97M-V": 3.85, "PBE0-D3(BJ)": 3.53, "r²SCAN-D4": 3.3, "B2GP-PLYP-D3(BJ)": 3.42, "CCSD(T)": 3.62}, "agreement": "They agree on its sign, and span 0.55 eV (14% of ωB97M-V's).", "of_which_eV": {"spin–orbit": -0.1}}, "the_ion's_relaxation_from_the_neutral's_structure_in_ωB97M-V_eV": -0.33, "the_extra_electron's_orbital_in_the_relaxed_anion_in_ωB97M-V": {"percent_on": {"W 5d": 66, "Br 4p": 19, "Cl 3p": 11}, "rms_radius_Å": 1.8, "without_that_electron_it_is_a": "doublet"}}, "breaking": {"a_threshold_is": "The least energy that an electron has to bring, for two parts at rest in their lowest forms. An ion can appear later than that, since no barrier or rate of breaking is calculated, and attachment happens only at the molecule's resonances, which aren't calculated either. A negative threshold means that the step gives out energy. To break a bond into neutrals or an ion pair, an electron usually has to excite the molecule first, which can take several eV more than the energy given. Only the breaks that are listed were calculated, and another, such as one within a ligand or the loss of H2 or HX, may need less.", "breaks": [{"parts": [{"species": "WClBr3", "name": "tribromochlorotungsten", "spins": {"WClBr3": "triplet", "WClBr3⁺": "doublet", "WClBr3⁻": "quartet"}, "in_ωB97M-V_eV": {"adiabatic ionisation energy": 8.05, "adiabatic electron affinity": 2.43}}, {"species": "Cl", "name": "chlorine atom", "spins": {"Cl": "doublet", "Cl⁺": "triplet", "Cl⁻": "singlet"}, "in_ωB97M-V_eV": {"adiabatic ionisation energy": 12.99, "adiabatic electron affinity": 3.59}}], "thresholds": [{"bond dissociation energy at 0 K": "WCl2Br3 → WClBr3 + Cl", "eV": {"ωB97M-V": 2.57, "PBE0-D3(BJ)": 2.72, "r²SCAN-D4": 2.84, "B2GP-PLYP-D3(BJ)": 2.83, "CCSD(T)": 2.65}, "agreement": "They agree on its sign, and span 0.27 eV (11% of ωB97M-V's).", "of_which_eV": {"zero-point": -0.05, "spin–orbit": 0.01}}, {"dissociative ionisation": "e⁻ + WCl2Br3 → WClBr3⁺ + Cl + 2 e⁻", "eV": {"ωB97M-V": 10.62, "PBE0-D3(BJ)": 10.57, "r²SCAN-D4": 10.56, "B2GP-PLYP-D3(BJ)": 10.51, "CCSD(T)": 10.54}, "agreement": "They agree on its sign, and span 0.11 eV (1% of ωB97M-V's).", "of_which_eV": {"zero-point": -0.03, "spin–orbit": 0.0}, "dissociation_energy_of_WCl2Br3⁺_into_these_in_ωB97M-V_eV": 2.03}, {"dissociative ionisation": "e⁻ + WCl2Br3 → WClBr3 + Cl⁺ + 2 e⁻", "eV": {"ωB97M-V": 15.55, "PBE0-D3(BJ)": 15.69, "r²SCAN-D4": 15.86, "B2GP-PLYP-D3(BJ)": 15.72, "CCSD(T)": 15.55}, "agreement": "They agree on its sign, and span 0.31 eV (2% of ωB97M-V's).", "of_which_eV": {"zero-point": -0.05, "spin–orbit": 0.04}, "dissociation_energy_of_WCl2Br3⁺_into_these_in_ωB97M-V_eV": 6.96}, {"dissociative attachment": "e⁻ + WCl2Br3 → WClBr3⁻ + Cl", "eV": {"ωB97M-V": 0.13, "PBE0-D3(BJ)": 0.49, "r²SCAN-D4": 0.77, "B2GP-PLYP-D3(BJ)": 0.68, "CCSD(T)": 0.29}, "agreement": "They agree on its sign, and span 0.64 eV (492% of ωB97M-V's).", "of_which_eV": {"zero-point": -0.06, "spin–orbit": 0.03}, "dissociation_energy_of_WCl2Br3⁻_into_these_in_ωB97M-V_eV": 3.84}, {"dissociative attachment": "e⁻ + WCl2Br3 → WClBr3 + Cl⁻", "eV": {"ωB97M-V": -1.02, "PBE0-D3(BJ)": -0.8, "r²SCAN-D4": -0.73, "B2GP-PLYP-D3(BJ)": -0.67, "CCSD(T)": -0.87}, "agreement": "They agree on its sign, and span 0.35 eV (34% of ωB97M-V's).", "of_which_eV": {"zero-point": -0.05, "spin–orbit": 0.05}, "dissociation_energy_of_WCl2Br3⁻_into_these_in_ωB97M-V_eV": 2.69}, {"ion pair": "e⁻ + WCl2Br3 → WClBr3⁺ + Cl⁻ + e⁻", "eV": {"ωB97M-V": 7.03, "PBE0-D3(BJ)": 7.05, "r²SCAN-D4": 6.99, "B2GP-PLYP-D3(BJ)": 7.0, "CCSD(T)": 7.01}, "agreement": "They agree on its sign, and span 0.06 eV (1% of ωB97M-V's).", "of_which_eV": {"zero-point": -0.03, "spin–orbit": 0.04}}]}, {"parts": [{"species": "WCl2Br2", "name": "dibromodichlorotungsten", "spins": {"WCl2Br2": "triplet", "WCl2Br2⁺": "doublet", "WCl2Br2⁻": "quartet"}, "in_ωB97M-V_eV": {"adiabatic ionisation energy": 8.11, "adiabatic electron affinity": 2.39}}, {"species": "Br", "name": "bromine atom", "spins": {"Br": "doublet", "Br⁺": "triplet", "Br⁻": "singlet"}, "in_ωB97M-V_eV": {"adiabatic ionisation energy": 11.71, "adiabatic electron affinity": 3.23}}], "thresholds": [{"bond dissociation energy at 0 K": "WCl2Br3 → WCl2Br2 + Br", "eV": {"ωB97M-V": 1.86, "PBE0-D3(BJ)": 2.13, "r²SCAN-D4": 2.25, "B2GP-PLYP-D3(BJ)": 2.29, "CCSD(T)": 2.05}, "agreement": "They agree on its sign, and span 0.43 eV (23% of ωB97M-V's).", "of_which_eV": {"zero-point": -0.04, "spin–orbit": -0.09}}, {"dissociative ionisation": "e⁻ + WCl2Br3 → WCl2Br2⁺ + Br + 2 e⁻", "eV": {"ωB97M-V": 9.97, "PBE0-D3(BJ)": 10.04, "r²SCAN-D4": 10.04, "B2GP-PLYP-D3(BJ)": 10.06, "CCSD(T)": 10.0}, "agreement": "They agree on its sign, and span 0.09 eV (1% of ωB97M-V's).", "of_which_eV": {"zero-point": -0.02, "spin–orbit": -0.1}, "dissociation_energy_of_WCl2Br3⁺_into_these_in_ωB97M-V_eV": 1.38}, {"dissociative ionisation": "e⁻ + WCl2Br3 → WCl2Br2 + Br⁺ + 2 e⁻", "eV": {"ωB97M-V": 13.57, "PBE0-D3(BJ)": 13.88, "r²SCAN-D4": 14.06, "B2GP-PLYP-D3(BJ)": 13.96, "CCSD(T)": 13.72}, "agreement": "They agree on its sign, and span 0.49 eV (4% of ωB97M-V's).", "of_which_eV": {"zero-point": -0.04, "spin–orbit": -0.14}, "dissociation_energy_of_WCl2Br3⁺_into_these_in_ωB97M-V_eV": 4.98}, {"dissociative attachment": "e⁻ + WCl2Br3 → WCl2Br2⁻ + Br", "eV": {"ωB97M-V": -0.52, "PBE0-D3(BJ)": -0.07, "r²SCAN-D4": 0.22, "B2GP-PLYP-D3(BJ)": 0.16, "CCSD(T)": -0.28}, "agreement": "They disagree on its sign, and span 0.74 eV (142% of ωB97M-V's).", "of_which_eV": {"zero-point": -0.06, "spin–orbit": -0.08}, "dissociation_energy_of_WCl2Br3⁻_into_these_in_ωB97M-V_eV": 3.18}, {"dissociative attachment": "e⁻ + WCl2Br3 → WCl2Br2 + Br⁻", "eV": {"ωB97M-V": -1.37, "PBE0-D3(BJ)": -1.14, "r²SCAN-D4": -1.08, "B2GP-PLYP-D3(BJ)": -0.94, "CCSD(T)": -1.21}, "agreement": "They agree on its sign, and span 0.43 eV (31% of ωB97M-V's).", "of_which_eV": {"zero-point": -0.04, "spin–orbit": 0.06}, "dissociation_energy_of_WCl2Br3⁻_into_these_in_ωB97M-V_eV": 2.34}, {"ion pair": "e⁻ + WCl2Br3 → WCl2Br2⁺ + Br⁻ + e⁻", "eV": {"ωB97M-V": 6.74, "PBE0-D3(BJ)": 6.78, "r²SCAN-D4": 6.71, "B2GP-PLYP-D3(BJ)": 6.82, "CCSD(T)": 6.74}, "agreement": "They agree on its sign, and span 0.11 eV (2% of ωB97M-V's).", "of_which_eV": {"zero-point": -0.02, "spin–orbit": 0.05}}]}], "notes": ["In ωB97M-V the lowest dissociative ionisation here is e⁻ + WCl2Br3 → WCl2Br2⁺ + Br + 2 e⁻, at 9.97 eV. It's the lowest in the other methods too.", "In ωB97M-V the lowest dissociative attachment here is e⁻ + WCl2Br3 → WCl2Br2 + Br⁻, at -1.37 eV. It's the lowest in the other methods too."]}, "structures": [{"species": "WCl2Br3", "spin": "doublet", "⟨S²⟩_in_ωB97M-V": 0.76, "starts_relaxed": {"by the learned potential": 16, "by DFT": 9}, "in_ωB97X-D3(BJ)": {"parts": [{"part": "W", "count": 1, "Hirshfeld_charge_e": 0.44, "Hirshfeld_spin": 0.77}, {"part": "Cl", "count": 1, "distances_Å": {"W–Cl": 2.214}, "Hirshfeld_charge_e": -0.03, "Hirshfeld_spin": -0.01}, {"part": "Cl", "count": 1, "distances_Å": {"W–Cl": 2.296}, "Hirshfeld_charge_e": -0.16, "Hirshfeld_spin": 0.08}, {"part": "Br", "count": 2, "distances_Å": {"W–Br": 2.383}, "Hirshfeld_charge_e": -0.05, "Hirshfeld_spin": 0.04}, {"part": "Br", "count": 1, "distances_Å": {"W–Br": 2.438}, "Hirshfeld_charge_e": -0.14, "Hirshfeld_spin": 0.08}], "angles_degrees": {"Br–W–Br": [89, 118], "Br–W–Cl": [88, 93, 121, 175], "Cl–W–Cl": [93]}, "zero_point_energy_eV": 0.149, "harmonic_wavenumbers_cm⁻¹": "34 67 107 114 128 149 168 242 279 303 376 437", "atoms_Å": "W 0.000 0.000 0.000; Cl -1.248 -0.520 -1.753; Cl -0.840 -1.739 1.241; Br 2.171 -0.943 0.273; Br 1.024 1.899 -1.135; Br -0.806 1.494 1.671"}}, {"species": "WCl2Br3⁺", "spin": "singlet", "spins_relaxed": ["singlet", "triplet"], "starts_relaxed": {"by the learned potential": 40, "by DFT": 19}, "in_ωB97X-D3(BJ)": {"parts": [{"part": "W", "count": 1, "Hirshfeld_charge_e": 0.56}, {"part": "Cl", "count": 2, "distances_Å": {"W–Cl": 2.236}, "Hirshfeld_charge_e": 0.02}, {"part": "Br", "count": 3, "distances_Å": {"W–Br": 2.338}, "Hirshfeld_charge_e": 0.14}], "angles_degrees": {"Br–W–Br": [120], "Br–W–Cl": [90], "Cl–W–Cl": [180]}, "zero_point_energy_eV": 0.16, "harmonic_wavenumbers_cm⁻¹": "41 42 125 127 136 176 176 264 324 324 414 429", "atoms_Å": "W 0.000 0.000 0.000; Cl 1.056 0.771 -1.814; Cl -1.062 -0.766 1.812; Br -1.787 1.444 -0.432; Br 1.777 0.715 1.340; Br 0.009 -2.155 -0.908"}}, {"species": "WCl2Br3⁻", "spin": "triplet", "⟨S²⟩_in_ωB97M-V": 2.01, "spins_relaxed": ["singlet", "triplet"], "electronic_energies_of_other_low_spins_over_this_one_eV": {"singlet": {"ωB97M-V": 0.34, "PBE0-D3(BJ)": 0.34, "r²SCAN-D4": 0.33, "B2GP-PLYP-D3(BJ)": 0.33, "note": "This is a mixture of spins (⟨S²⟩ is 1.00 in ωB97M-V), so the pure singlet's gap may differ much. It's probably about twice as large."}}, "starts_relaxed": {"by the learned potential": 40, "by DFT": 19}, "in_ωB97X-D3(BJ)": {"parts": [{"part": "W", "count": 1, "Hirshfeld_charge_e": 0.3, "Hirshfeld_spin": 1.58}, {"part": "Cl", "count": 2, "distances_Å": {"W–Cl": 2.277}, "Hirshfeld_charge_e": -0.2, "Hirshfeld_spin": 0.06}, {"part": "Br", "count": 1, "distances_Å": {"W–Br": 2.422}, "Hirshfeld_charge_e": -0.19, "Hirshfeld_spin": 0.06}, {"part": "Br", "count": 2, "distances_Å": {"W–Br": 2.53}, "Hirshfeld_charge_e": -0.35, "Hirshfeld_spin": 0.12}], "angles_degrees": {"Br–W–Br": [90, 179], "Br–W–Cl": [90, 120], "Cl–W–Cl": [120]}, "zero_point_energy_eV": 0.135, "harmonic_wavenumbers_cm⁻¹": "56 65 95 106 109 130 136 197 231 270 386 394", "atoms_Å": "W 0.000 0.000 0.000; Cl -0.706 0.801 -2.011; Cl -1.241 0.348 1.876; Br 2.089 -1.218 0.147; Br -1.251 -2.159 -0.419; Br 1.230 2.170 0.421"}}], "notes_on_the_results": {"doubts": ["ωB97M-V is 0.35 eV from CCSD(T) for the vertical ionisation energy, so the main value is unsure.", "CCSD(T) is unsure, since its triples move it by 0.64 eV for e⁻ + WCl2Br3 → WClBr3⁻ + Cl (and over 0.6 eV for 1 more threshold)."]}, "run_times": ["search over shapes, conformers and spins, with the learned potential OrbMol-v2, 3 runs (5 to 6 atoms): 15 to 21 s each on 4 vCPUs (AMD EPYC).", "ωB97X-D3(BJ) relaxations of a neutral species, with its vibrations, and its single points in four functionals and with spin–orbit coupling, and its ions at that structure, its Hartree–Fock orbitals and its dipole in small fields, in PySCF, 3 runs (5 to 6 atoms): 2,756 to 4,300 s each on 8 vCPUs (AMD EPYC).", "CCSD(T) in a quadruple-zeta basis, in PySCF, 6 runs (6 atoms): 524 to 7,422 s each on 32 vCPUs (AMD EPYC, Intel Xeon).", "search over the ions' shapes, conformers and spins, with the learned potential OrbMol-v2, 3 runs (5 to 6 atoms): 30 to 34 s each on 4 vCPUs (AMD EPYC, Intel Xeon).", "ωB97X-D3(BJ) relaxations of a cation, with its vibrations, and its single points in four functionals and with spin–orbit coupling, in PySCF, 3 runs (5 to 6 atoms): 1,336 to 7,624 s each on 8 vCPUs (AMD EPYC).", "ωB97X-D3(BJ) relaxations of an anion, with its vibrations, and its single points in four functionals and with spin–orbit coupling, in PySCF, 3 runs (5 to 6 atoms): 2,759 to 6,993 s each on 8 vCPUs (AMD EPYC, Intel Xeon).", "CCSD(T) in a quadruple-zeta basis, in PySCF, 12 runs (5 atoms): 1,589 to 3,958 s each on 16 vCPUs (AMD EPYC, Intel Xeon).", "ωB97X-D3(BJ) relaxations of a neutral species, with its vibrations, and its single points in four functionals and with spin–orbit coupling, and its ions at that structure, its Hartree–Fock orbitals and its dipole in small fields, in PySCF, 2 runs (1 atoms): 18 to 20 s each on 4 vCPUs (AMD EPYC).", "CCSD(T) in a quadruple-zeta basis, in PySCF, 6 runs (1 atoms): 6 to 16 s each on 4 vCPUs (AMD EPYC).", "ωB97X-D3(BJ) relaxations of a cation, with its vibrations, and its single points in four functionals and with spin–orbit coupling, in PySCF, 2 runs (1 atoms): 14 to 17 s each on 4 vCPUs (AMD EPYC).", "ωB97X-D3(BJ) relaxations of an anion, with its vibrations, and its single points in four functionals and with spin–orbit coupling, in PySCF, 2 runs (1 atoms): 13 to 22 s each on 4 vCPUs (AMD EPYC)."]}